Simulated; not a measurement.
{"material": "amorphous SiO₂/largely crystalline HfO₂ with an oxide layer of 75% Sc and 25% La", "family": "dipole layers between amorphous silica and largely crystalline hafnia", "design": {"dopant": "La", "codopant": "Sc", "share": 75}, "added_cations_1e14_per_cm2": {"La": 1.81, "Sc": 5.44}, "method": "Learned potentials made this structure. NEP89 quenched the two films, and PET-MAD relaxed them, and then, with every mass set to 25 u, melted the middle of the stack at 5000 K, held it at 3200 K for 4.5 ps, cooled it to 1400 K in 9 ps and then to 100 K, and relaxed it. r²SCAN at 500 eV (PAW, Γ point, dipole correction) then relaxed it for up to 12 steps, towards 0.12 eV/Å. Atoms tagged 0 stayed where the potentials put them, and those tagged 2 moved as one body. The undoped stacks' and crystalline oxides' values were calculated beforehand in the DFT code, with the same PAW files. A threshold shift is the vacuum step of a blank, which is the same stack with a layer of HfO₂, less this stack's.", "check_against_measurements": "This method missed its check: for six elements, differences between mean shifts were 0.32 V off, where 0.25 was allowed and predicting no change gives 0.44. That supports a large change's direction, and not its size. The other quantities are unchecked. Measured with Sc alone, in other stacks: −0.05 V for a whole film of its oxide, with fixed charge taken out (Adachi et al., ECS Transactions 11(4), 157, 2007).", "limits": "There is no silicon channel, gate metal or fixed charge, and the layer was put at the interface by hand. The potentials have no explicit long-range electrostatics. PET-MAD's energies favour large dipoles more than r²SCAN's do, so it probably exaggerates differences between layers. The slab's free faces can set its gap. The melt's height is fixed by an assumed volume for each oxide, which the added thickness mostly repeats.", "note": "This is one small glass. Its step scatters from glass to glass by 0.6 to 1.2 V, depending on the layer, so only the mean of many is a prediction. A state's shares are as the DFT code divides it among the atoms, and another division would give other shares.", "zero_of_the_shifts": "The blank only adds HfO₂ to HfO₂, which should shift nothing, yet its vacuum step lies 0.26 ± 0.05 V from that of the stack with no layer, for an unknown cause. So the zero of these shifts is unsure by about that much, and those from the blank were mostly more negative than the measured ones.", "threshold_shift_of_all_cells_V": {"mean": -0.344, "standard_error": 0.061, "cells": 128, "mean_from_the_stack_with_no_layer": -0.079}, "r2SCAN": {"vacuum_step_hafnia_less_silica_eV": -1.239, "slab_gap_eV": 4.533, "highest_filled_state_shares": {"O": 0.95, "Si": 0.0, "Hf": 0.05, "Sc": 0.0, "La": 0.0}, "lowest_empty_state_shares": {"O": 0.4, "Si": 0.0, "Hf": 0.6, "Sc": 0.0, "La": 0.0}, "threshold_shift_V": -0.345, "largest_force_left_eV_per_angstrom": 0.166, "dopants": {"La": {"effective_coordination_number": 6.25, "oxygen_bond_angstrom": 2.48, "share_of_its_oxygens_on_Si": 0.21, "share_of_its_oxygens_on_Hf": 0.86}, "Sc": {"effective_coordination_number": 4.92, "oxygen_bond_angstrom": 2.058, "share_of_its_oxygens_on_Si": 0.38, "share_of_its_oxygens_on_Hf": 0.58}}, "Si_O_Si_bridges": 42, "oxygens_on_one_Si": 12, "O_O_bonds": 0}, "structure_from_the_learned_potentials": {"cell_angstrom": [10.5, 10.5, 29.0], "elements": "O O Si O O O O Si O O O Si O O O Si O Si Si O O O O O O O Si O Si Si O O O Si O O Si O Si O Si O O O O Si O O Si O Si O O O O Si O O Si O O Si Si O O Si Si O Si Si O O O Hf O Hf O Hf Hf Hf Hf Hf O O O O O Hf O O O O O O O Hf O Hf O Hf O Hf O O Hf O Hf O Hf O O O Hf O O O O Hf O O O O O Hf O Hf Hf O O O Hf O Hf O O O O Hf O Hf O O O O O O O Sc Sc La Sc O O Sc O Sc O O O O La O Sc O", "tags": "01110110011110011111010011011001010100000110011000001100011110110000110111122212122222121112121122212221112212111122212212121121121111112222212111111111111111111111", "positions_angstrom": [[8.967, 6.445, 8.276], [7.35, 9.598, 12.816], [2.477, 2.892, 11.572], [5.173, 6.696, 9.862], [9.405, 0.626, 8.162], [6.219, 7.09, 12.354], [9.435, 4.7, 10.431], [9.169, 3.607, 6.407], [5.308, 5.463, 5.448], [7.913, 4.725, 12.521], [5.981, 9.112, 10.63], [6.205, 7.52, 10.804], [5.855, 3.246, 13.905], [7.286, 8.563, 8.039], [1.901, 3.538, 7.689], [0.737, 0.386, 11.899], [8.255, 10.485, 10.468], [2.034, 4.374, 9.044], [9.546, 10.344, 9.545], [2.72, 9.394, 9.682], [4.008, 9.13, 7.528], [3.6, 4.781, 9.283], [6.119, 5.39, 7.881], [0.86, 5.498, 8.949], [3.902, 10.391, 11.616], [0.101, 1.733, 15.2], [3.455, 10.267, 8.524], [9.927, 3.129, 12.753], [2.889, 9.143, 11.29], [6.698, 5.622, 6.329], [3.082, 10.198, 5.366], [0.263, 0.486, 10.36], [2.336, 0.606, 7.7], [6.974, 10.189, 11.379], [7.866, 4.524, 5.982], [1.739, 1.608, 12.168], [9.377, 0.523, 6.535], [7.292, 7.122, 5.973], [1.704, 3.716, 6.086], [3.676, 7.601, 5.233], [1.979, 0.696, 6.105], [1.496, 9.484, 12.085], [3.224, 7.644, 11.73], [3.804, 6.419, 7.413], [4.608, 0.813, 9.047], [10.493, 6.239, 14.248], [6.156, 1.093, 11.308], [8.884, 2.026, 6.082], [8.414, 7.812, 8.95], [9.402, 3.874, 7.992], [4.685, 5.792, 8.604], [0.396, 0.261, 5.957], [1.648, 3.476, 10.324], [10.45, 5.665, 12.688], [2.661, 4.949, 5.523], [9.754, 5.168, 8.897], [0.123, 4.007, 5.724], [2.637, 3.983, 12.745], [9.733, 1.902, 13.798], [4.232, 5.577, 13.884], [7.742, 7.301, 10.315], [7.172, 8.71, 6.406], [9.408, 4.541, 12.048], [3.974, 2.464, 11.087], [8.358, 9.813, 6.036], [4.127, 9.036, 5.912], [3.829, 6.07, 5.83], [2.122, 2.226, 5.529], [6.925, 2.602, 14.981], [4.653, 1.037, 10.727], [5.762, 9.239, 5.74], [9.7, 8.759, 9.207], [0.267, 9.875, 20.082], [5.697, 0.832, 19.696], [10.215, 5.052, 15.354], [3.789, 9.648, 22.232], [0.288, 5.767, 23.712], [2.036, 1.812, 23.336], [7.121, 8.534, 18.351], [7.285, 4.404, 22.242], [5.687, 5.824, 19.615], [2.038, 7.064, 23.34], [9.027, 5.814, 21.761], [7.289, 8.212, 23.767], [9.025, 0.564, 21.749], [0.287, 8.21, 23.763], [3.713, 4.068, 16.102], [0.287, 4.401, 22.238], [7.236, 9.842, 20.099], [6.71, 6.088, 14.756], [7.328, 1.856, 19.617], [5.54, 8.534, 21.952], [3.979, 2.075, 19.399], [2.036, 5.813, 21.757], [0.289, 1.922, 19.578], [0.495, 8.828, 18.369], [7.284, 2.959, 23.765], [7.286, 9.65, 22.233], [9.034, 3.288, 21.949], [8.955, 5.706, 19.666], [9.036, 8.534, 21.948], [0.286, 9.649, 22.234], [7.281, 0.517, 23.707], [0.229, 4.691, 20.153], [7.193, 8.166, 14.19], [10.446, 7.085, 19.256], [9.033, 1.813, 23.335], [5.535, 3.287, 21.951], [8.318, 5.622, 16.005], [5.538, 5.816, 21.759], [1.946, 4.732, 18.084], [5.156, 7.521, 18.541], [2.105, 0.514, 16.184], [5.385, 8.416, 14.913], [3.788, 0.514, 23.706], [2.038, 3.284, 21.946], [0.287, 2.957, 23.758], [9.015, 0.766, 19.51], [5.534, 0.564, 21.747], [3.787, 8.209, 23.763], [7.253, 4.622, 20.149], [2.037, 8.534, 21.948], [3.59, 9.682, 16.443], [5.538, 7.063, 23.345], [3.852, 10.015, 20.132], [3.639, 3.676, 18.054], [5.535, 1.81, 23.336], [0.466, 9.668, 16.393], [5.707, 10.092, 17.997], [0.279, 0.516, 23.705], [2.078, 1.086, 19.685], [6.034, 1.608, 15.863], [1.772, 5.95, 19.622], [9.026, 5.004, 17.82], [8.979, 9.468, 18.15], [9.136, 1.464, 17.584], [7.284, 5.767, 23.723], [9.036, 7.064, 23.344], [3.784, 2.956, 23.765], [3.787, 4.401, 22.239], [2.034, 0.562, 21.753], [3.728, 4.97, 20.004], [3.787, 5.766, 23.714], [7.439, 7.103, 19.699], [2.196, 2.081, 17.504], [2.282, 7.626, 18.552], [7.383, 7.134, 16.958], [3.771, 9.014, 18.397], [2.639, 6.144, 12.887], [0.057, 3.293, 17.286], [3.836, 3.217, 14.376], [7.541, 9.595, 15.66], [10.036, 0.521, 12.972], [5.488, 10.231, 15.882], [1.487, 6.817, 14.35], [6.135, 5.182, 13.11], [2.027, 10.216, 18.286], [3.169, 1.411, 14.818], [5.335, 4.81, 17.948], [7.66, 3.767, 15.812], [4.733, 6.391, 16.028], [9.137, 7.149, 14.568], [9.184, 0.118, 16.175], [8.189, 1.728, 14.334]]}, "structure_after_r2SCAN": {"cell_angstrom": [10.5, 10.5, 29.0], "elements": "O O Si O O O O Si O O O Si O O O Si O Si Si O O O O O O O Si O Si Si O O O Si O O Si O Si O Si O O O O Si O O Si O Si O O O O Si O O Si O O Si Si O O Si Si O Si Si O O O Hf O Hf O Hf Hf Hf Hf Hf O O O O O Hf O O O O O O O Hf O Hf O Hf O Hf O O Hf O Hf O Hf O O O Hf O O O O Hf O O O O O Hf O Hf Hf O O O Hf O Hf O O O O Hf O Hf O O O O O O O Sc Sc La Sc O O Sc O Sc O O O O La O Sc O", "tags": "01110110011110011111010011011001010100000110011000001100011110110000110111122212122222121112121122212221112212111122212212121121121111112222212111111111111111111111", "positions_angstrom": [[8.967, 6.445, 8.276], [7.284, 9.839, 12.859], [2.432, 2.923, 11.566], [5.134, 6.804, 9.793], [9.405, 0.626, 8.162], [6.017, 7.401, 12.282], [9.364, 4.845, 10.441], [9.169, 3.607, 6.407], [5.308, 5.463, 5.448], [7.974, 5.257, 12.686], [6.032, 9.277, 10.515], [6.153, 7.677, 10.72], [5.838, 3.603, 13.52], [7.286, 8.563, 8.039], [1.901, 3.538, 7.689], [0.662, 0.488, 11.908], [8.275, 10.62, 10.504], [2.032, 4.373, 9.041], [9.536, 10.382, 9.561], [2.662, 9.456, 9.681], [4.008, 9.13, 7.528], [3.596, 4.79, 9.296], [6.119, 5.39, 7.881], [0.86, 5.498, 8.949], [3.878, 10.405, 11.624], [0.01, 2.128, 15.059], [3.455, 10.267, 8.524], [9.822, 3.39, 12.649], [2.795, 9.214, 11.288], [6.698, 5.622, 6.329], [3.082, 10.198, 5.366], [0.266, 0.543, 10.349], [2.336, 0.606, 7.7], [6.966, 10.329, 11.373], [7.866, 4.524, 5.982], [1.676, 1.684, 12.226], [9.377, 0.523, 6.535], [7.292, 7.122, 5.973], [1.704, 3.716, 6.086], [3.676, 7.601, 5.233], [1.979, 0.696, 6.105], [1.423, 9.588, 12.125], [3.056, 7.685, 11.646], [3.804, 6.419, 7.413], [4.608, 0.813, 9.047], [10.431, 6.601, 14.181], [6.11, 1.207, 11.3], [8.884, 2.026, 6.082], [8.414, 7.812, 8.95], [9.402, 3.874, 7.992], [4.685, 5.792, 8.604], [0.396, 0.261, 5.957], [1.6, 3.484, 10.309], [10.537, 5.914, 12.636], [2.661, 4.949, 5.523], [9.754, 5.168, 8.897], [0.123, 4.007, 5.724], [2.591, 4.038, 12.706], [9.629, 2.174, 13.673], [4.066, 5.807, 13.696], [7.69, 7.336, 10.302], [7.172, 8.71, 6.406], [9.364, 4.859, 12.059], [3.889, 2.461, 11.043], [8.358, 9.813, 6.036], [4.127, 9.036, 5.912], [3.829, 6.07, 5.83], [2.122, 2.226, 5.529], [6.798, 3.02, 14.719], [4.618, 1.059, 10.713], [5.762, 9.239, 5.74], [9.669, 8.786, 9.265], [-0.117, 10.561, 19.869], [5.282, 1.493, 19.436], [10.046, 5.442, 15.269], [3.353, 10.399, 21.991], [-0.149, 6.518, 23.471], [1.6, 2.563, 23.095], [6.718, 9.276, 17.882], [6.848, 5.155, 22.001], [5.287, 6.565, 19.334], [1.601, 7.815, 23.099], [8.591, 6.565, 21.52], [6.853, 8.963, 23.526], [8.589, 1.314, 21.508], [-0.149, 8.961, 23.522], [3.416, 4.491, 15.899], [-0.15, 5.152, 21.997], [6.777, 10.516, 19.81], [6.364, 6.594, 14.772], [6.906, 2.537, 19.34], [5.104, 9.285, 21.71], [3.584, 2.765, 19.217], [1.6, 6.564, 21.516], [-0.112, 2.573, 19.342], [0.094, 9.459, 18.197], [6.848, 3.71, 23.524], [6.85, 10.401, 21.992], [8.597, 4.039, 21.708], [8.526, 6.395, 19.413], [8.6, 9.285, 21.707], [-0.151, 10.4, 21.993], [6.845, 1.268, 23.466], [-0.191, 5.359, 19.908], [6.904, 8.624, 14.41], [10.038, 7.711, 18.984], [8.596, 2.564, 23.094], [5.099, 4.038, 21.71], [8.106, 6.109, 15.779], [5.102, 6.567, 21.518], [1.606, 5.413, 17.808], [4.823, 8.192, 18.096], [1.692, 1.033, 16.032], [5.012, 8.95, 14.751], [3.352, 1.265, 23.464], [1.602, 4.035, 21.705], [-0.149, 3.708, 23.517], [8.585, 1.439, 19.28], [5.098, 1.315, 21.506], [3.351, 8.96, 23.522], [6.801, 5.356, 19.912], [1.601, 9.285, 21.707], [3.058, 9.997, 16.212], [5.102, 7.814, 23.104], [3.407, 10.713, 19.903], [3.268, 4.318, 17.865], [5.098, 2.561, 23.094], [0.055, 10.168, 16.224], [5.174, 10.816, 17.71], [-0.158, 1.268, 23.464], [1.694, 1.736, 19.442], [5.687, 2.203, 15.539], [1.368, 6.586, 19.389], [8.608, 5.558, 17.629], [8.602, 10.17, 17.993], [8.74, 2.099, 17.34], [6.847, 6.518, 23.482], [8.599, 7.815, 23.103], [3.347, 3.707, 23.524], [3.351, 5.152, 21.998], [1.598, 1.312, 21.512], [3.32, 5.669, 19.784], [3.35, 6.517, 23.473], [7.051, 7.789, 19.232], [1.845, 2.674, 17.314], [1.899, 8.282, 18.446], [7.438, 7.91, 16.537], [3.386, 9.631, 18.174], [2.403, 6.179, 12.709], [-0.274, 3.873, 17.165], [3.896, 3.491, 14.324], [7.012, 10.23, 15.755], [9.925, 0.747, 12.929], [4.808, 10.87, 15.547], [1.493, 7.036, 14.331], [6.059, 5.609, 13.083], [1.634, 10.851, 18.045], [3.172, 1.66, 14.831], [4.891, 5.536, 17.696], [7.515, 4.214, 15.508], [4.005, 6.963, 15.685], [9.085, 7.532, 14.383], [8.785, 0.665, 16.049], [8.08, 2.03, 14.252]]}, "run_times": ["melt and quench of 2 cells with the learned potential PET-MAD, 64 runs (164 atoms): 1,986 to 5,424 s each on 4 vCPUs (AMD EPYC, Intel Xeon).", "r²SCAN relaxation, 128 runs (164 atoms): 110 to 802 s each on 16 vCPUs (AMD EPYC, Intel Xeon).", "HSE06 single point, 4 runs (164 atoms): 373 to 626 s each on 16 vCPUs (AMD EPYC, Intel Xeon)."]}